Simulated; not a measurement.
{"formula": "YAu2", "space_group": "I4/mmm", "property": "Raman spectrum", "method": {"name": "harmonic modes at Γ, from force constants by perturbation theory in r²SCAN", "program": "The DFT code, with our own scripts for the modes and their symmetries", "known_error": "In our tests on 8 metals, half of 23 measured Raman lines were met within 2.1%, but three were 13 to 15% off."}, "notes": ["The lines' areas aren't calculated.", "The k-points can move a metal's low modes far: in our tests a denser mesh raised one by half in one metal, and made a large imaginary one real in another.", "The values leave out spin–orbit coupling."], "caution": "Some of these results are doubtful; see the notes after them.", "structure": {"cell": {"a": 3.727, "c": 9.014}, "sites": [["Y", "2a", 0, 0, 0], ["Au", "4e", 0, 0, 0.3347]], "relaxed_in": "r²SCAN", "starting_structure": "a calculated one from the Materials Project"}, "values": {"lines_allowed_by_symmetry": 2, "strongest_line_cm-1": null, "strongest_line_percent_of_area": null, "strongest_line_efficiency_1e-9_per_cm_per_sr": null, "total_efficiency_1e-9_per_cm_per_sr": null, "lines": [{"frequency_cm-1": 73, "symmetry": "Eg", "kinetic_energy_and_motion": "Au 100%"}, {"frequency_cm-1": 108, "symmetry": "A1g", "kinetic_energy_and_motion": "Au 100%"}], "optical_modes_by_where_symmetry_allows_them": {"Raman": "A1g + Eg", "infrared": "A2u + Eu"}}, "ground_state": {"method": "r²SCAN", "program": "dft", "energy_above_hull_meV_per_atom": 0, "magnetic_order": "none"}, "notes_on_the_results": {"notes": ["In r²SCAN the crystal has no gap, so any laser would be in resonance.", "A separate calculation of its harmonic spectrum, by frozen waves, found no imaginary mode at its own wavevectors."]}, "run_times": {"this_property": ["r²SCAN DFPT Γ-point phonons with their ground state (3 atoms, 3,888 k-points): 2.8 min on 16 vCPUs (AMD EPYC)."]}}